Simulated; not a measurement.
{"formula": "SiC", "space_group": "F-43m", "property": "point defect", "of": {"defect": "Ti on Si's site"}, "method": {"name": "r²SCAN supercell at one k-point, searched from several starting structures in PBEsol, corrected for its size, and set against HSE06's band edges, with the energies of the states that are stable or nearly so from a larger supercell of 144 atoms", "program": "VASP 6.6.1, with our DFT code for the band edges and the permittivity, and pydefect 0.10.1 for the correction", "known_error": "This sort of defect wasn't checked systematically, but donors' levels deeper than 0.1 eV were 0.4 eV from measured ones on average, and anion vacancies' 0.6 eV; formation energies were 0.5 eV off for Schottky and Frenkel pairs, nearly all in halides, and a like calculation of neutral oxygen vacancies was 0.8 eV off; those tests had no larger supercell."}, "notes": ["Where Ti has a partly filled d or f shell, its levels are less sure, since r²SCAN misplaces such a shell.", "The remaining notes are on the crystal's structure and ground state.", "The gap in r²SCAN is typically 20 to 30% too narrow, by our tests."], "caution": "Some of these results are doubtful; see the notes after them.", "structure": {"cell": {"a": 4.356}, "sites": [["Si", "4a", 0, 0, 0], ["C", "4c", 0.25, 0.25, 0.25]], "relaxed_in": "r²SCAN", "starting_structure": "a measured one from the Crystallography Open Database"}, "values": {"host_band_gap_eV": 2.23, "stable_charges": [0], "transition_levels": [], "formation_energy_with_fermi_level_at_valence_band_top_eV": {"0": 2.44, "-1": 5.41}, "formation_energy_with_fermi_level_in_mid_gap_eV": 2.44, "growth_for_these_energies": {"favours_the_defect": "most", "chemical_potentials_from_elements_at_0_K_eV": {"Ti": -1.5, "Si": -0.14}, "in_equilibrium_with": ["solid TiC from the Materials Project"]}}, "ground_state": {"method": "r²SCAN", "program": "our DFT code", "energy_above_hull_meV_per_atom": 0, "magnetic_order": "none"}, "notes_on_the_results": {"notes": ["Charges from +2 to −2 were calculated, in a supercell of 72 atoms whose images lie 9.7 Å apart. There, at one mean-value k-point, away from Γ, VASP relaxed 13 defect structures with PBEsol, and then, with r²SCAN, the best at each charge that the defect held. A relaxation stops, often at its first step in the second functional, once it is predicted to gain under 4 meV more in the first or 8 meV in the second, and that gain is counted. One that runs out of steps may have up to 50 meV left. The size correction (after Kumagai and Oba) uses a static permittivity of 9.8.", "Aligned by the mean electrostatic potential, HSE06's valence-band top lies 0.50 eV below r²SCAN's, and its conduction-band bottom 0.01 eV above r²SCAN's, whose gap is 1.72 eV with the supercell's settings. Unless it is said below, a deep level stays put while those edges move, so its depth changes by that edge's shift.", "With r²SCAN, VASP also relaxed the states that are stable or nearly so in a larger supercell, of 144 atoms whose images lie 12.7 Å apart, and corrected them likewise. That changed their energies by +0.01 eV at 0. The results include those changes, while the structures and any other state's energy are the first cell's. Counting from the valence-band top, the first cell alone gave no level in the gap.", "The defect is neutral at every Fermi level, with no level in the gap.", "At a charge of 0, it has 4 C at 2.00 Å, where Si had 4 C at 1.89 Å.", "With the Fermi level at the valence-band top, the formation energy is 8.74 eV at a charge of −2. By these runs that charge is never stable, and in a larger cell the defect may not keep it.", "At a charge of −1, where it isn't stable, the last carriers may be the band's own, which only so small a cell holds near the defect. An electron that might trap itself beside it wasn't sought. Only the nearest neighbours are listed, so longer bonds may be left out.", "The remaining notes are on the crystal's structure and ground state.", "One structure of this formula that might lie lower, SiC (space group R3m, with 98 atoms in its primitive cell), went uncalculated, so the energy above the hull may be too low."]}, "run_times": {"this_property": ["Our DFT code, r²SCAN single point (2 atoms, 432 k-points): 3 s on 4 vCPUs (AMD EPYC).", "Our DFT code, HSE06 single point with band energies (2 atoms, 432 k-points, bands at 1 k-point): 4 s on 16 vCPUs (AMD EPYC).", "Our DFT code, r²SCAN single point with band energies (2 atoms, 10×10×10 k-mesh, bands at 4 k-points): 3 s on 4 vCPUs (AMD EPYC).", "Our DFT code, r²SCAN DFPT Γ-point phonons, permittivity and Born charges with their ground state (2 atoms, 432 k-points, 432-point k-mesh for the density and further k-points of its own for the field's response): 5 s on 4 vCPUs (AMD EPYC).", "pydefect, finite-size charge corrections, 14 runs: 2 to 3 s each on 4 vCPUs, summing to 29 s.", "Its runs, timed or not, include those on the perfect crystal, and any on an element, but not those behind its hull of competing phases."]}}